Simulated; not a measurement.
{"material": "amorphous Al₇₃Nb₂₇ oxide", "nominal_atomic_percent": {"Al": 26.35, "Nb": 9.75, "O": 63.9}, "how_its_cells_were_made": "The learned potential PET-MAD-S 1.6 cooled 6 melts of about 100 atoms (starting temperature 3200 to 3800 K) at 70 to 85 K/ps, with its pressure corrected to DFT's, to 45% of their starting temperature, and then to 300 K in a few ps. VASP, in r²SCAN+rVV10 without spin, then relaxed each glass's atoms and volume at 0 K. Springs kept the hot anions from pairing. So fast a quench leaves more disorder than a real glass has, and the composition may really crystallise or unmix.", "cell": "Number 5 of 6. One cell's values scatter about the glass's.", "atoms_in_the_cell": {"Al": 26, "Nb": 10, "O": 64}, "structure": {"method": "A learned potential's quench, last relaxed in r²SCAN+rVV10 by our DFT code.", "cubic_cell_side_angstrom": 10.594, "positions_angstrom": {"Al": [[7.39, 4.09, 6.13], [4.04, 0.97, 4.13], [2.56, 9.09, 5.68], [2.02, 2.39, 8.45], [3.37, 6.97, 7.84], [9.2, 6.45, 8.29], [7.21, 1.83, 3.41], [2.9, 5.95, 4.76], [5.0, 6.32, 2.14], [0.17, 4.41, 7.26], [0.11, 0.67, 7.68], [7.77, 9.41, 7.21], [8.17, 4.08, 9.02], [3.12, 3.83, 3.07], [2.22, 2.24, 1.36], [10.56, 8.48, 2.3], [10.41, 3.91, 2.47], [5.37, 9.86, 2.53], [9.37, 2.32, 5.08], [3.11, 8.44, 2.92], [7.54, 3.0, 0.9], [7.63, 5.04, 3.35], [7.77, 1.57, 8.53], [9.81, 1.15, 2.25], [10.38, 2.77, 10.32], [2.34, 9.81, 8.55]], "Nb": [[5.93, 5.96, 9.43], [3.09, 4.77, 10.41], [4.82, 0.69, 7.08], [9.49, 9.1, 9.63], [9.79, 9.95, 4.81], [1.45, 7.49, 10.55], [7.5, 8.03, 1.48], [3.91, 3.85, 6.63], [4.92, 0.89, 10.33], [9.96, 6.17, 4.87]], "O": [[10.21, 6.22, 6.82], [7.87, 5.52, 5.09], [8.5, 2.4, 9.9], [3.4, 5.89, 6.47], [8.52, 0.68, 4.25], [7.57, 5.64, 8.2], [5.66, 4.35, 6.44], [6.75, 7.28, 10.48], [7.79, 3.07, 7.58], [5.05, 7.19, 8.34], [8.18, 9.52, 0.25], [7.03, 3.58, 2.59], [0.43, 9.77, 8.61], [9.86, 3.85, 5.89], [7.62, 2.81, 4.93], [3.09, 2.02, 3.06], [0.14, 8.99, 0.49], [1.1, 5.75, 4.61], [3.1, 4.04, 4.89], [1.51, 3.78, 2.32], [3.84, 2.4, 8.01], [6.33, 10.22, 6.69], [2.6, 8.49, 7.32], [10.12, 2.45, 3.47], [2.59, 8.79, 10.02], [7.04, 4.43, 10.34], [2.3, 6.35, 9.1], [4.35, 4.72, 8.89], [3.64, 3.66, 1.24], [1.75, 3.34, 10.07], [10.26, 10.12, 2.84], [4.52, 2.06, 5.66], [3.12, 1.22, 0.17], [1.92, 0.76, 7.68], [4.07, 10.37, 8.58], [6.99, 9.14, 2.83], [9.84, 4.68, 8.78], [10.05, 1.0, 6.09], [8.38, 8.12, 8.29], [10.09, 7.87, 4.03], [1.82, 3.82, 7.37], [8.68, 8.9, 5.84], [8.14, 1.5, 1.84], [0.45, 1.6, 1.01], [3.77, 10.37, 5.66], [1.65, 8.02, 2.06], [6.74, 6.31, 2.48], [9.56, 3.8, 0.95], [9.2, 7.45, 1.71], [8.69, 0.08, 8.22], [5.42, 10.07, 0.77], [4.67, 8.02, 2.26], [4.69, 5.89, 0.45], [5.92, 2.17, 0.51], [5.72, 0.86, 3.43], [2.93, 7.77, 4.56], [10.27, 7.23, 9.54], [6.09, 1.19, 8.67], [3.65, 10.08, 3.13], [1.97, 5.9, 0.87], [9.44, 5.18, 3.23], [0.99, 9.71, 5.31], [3.83, 5.55, 3.21], [0.14, 2.13, 8.67]]}}, "density": {"method": "The volume that VASP's r²SCAN+rVV10 gave after the learned potential's quench.", "known_error": "It was 4% from the measured density (root mean square) in 45 oxide glasses and dense films.", "g_per_cm3": 3.71}, "thermal_conductivity": {"method": "Calculated by the harmonic theory of Allen and Feldman, in r²SCAN+rVV10 without spin, by our plane-wave PAW DFT code. That relaxed the cell's atoms again at its volume, to 0.003 eV/Å, and found its force constants by perturbation theory, at 500 eV and Γ. They were interpolated to 4×4×4 wavevectors, with the long-ranged forces of the Born charges. A mode's diffusivity sums its couplings to the others by the heat flux, and we gave that sum's delta function a Gaussian's standard deviation of 1.4 meV, which is four spacings of the lower half of the modes. The modes have Bose–Einstein statistics, and the structure is frozen at every temperature. Anharmonicity, the long free paths of sound waves, any electrons' heat and a film's interfaces are left out.", "known_error": "It usually reads low, and it failed its check on films. For about 55 bulk oxide glasses at room temperature, it gave a median 0.8 of the measured value, and 0.65 to 1.1 for eight in ten. About a quarter of those were measured as diffusivities, which we multiplied by our own heat capacities. For 19 oxide and nitride films the median was 0.8 too, but that range was 0.5 to 1.6, and it predicted the changes between one laboratory's films no better than assuming none. In–Zn and In–Ga–Zn oxides read 0.45 to 0.75, and no oxide of Hf or Zr could be checked. Other temperatures are nearly unchecked, and the cold values can be much lower still, as Si₃N₄'s was at 100 K.", "at_300_k_w_per_m_k": 1.07, "along_x_y_and_z_at_300_k_w_per_m_k": [1.02, 1.05, 1.13], "by_temperature_w_per_m_k": {"100 K": 0.442, "150 K": 0.669, "200 K": 0.841, "250 K": 0.97, "300 K": 1.07, "400 K": 1.19, "500 K": 1.26, "600 K": 1.31}}, "dielectric_response": {"method": "Perturbation theory in r²SCAN+rVV10 by our DFT code, on a shifted 2×2×2 mesh, with the ions' part from the harmonic modes at Γ. One soft mode can dominate that part in a cell.", "known_error": "These weren't themselves checked against measurements. In 356 oxide cells both constants were a median 2% above those of a method in VASP, whose static constant erred by about 25% against measured oxides. That one was 1.6 to 1.8 times too high for five of nine films with much La or Zr, and only 0.4 to 0.6 of the four highest measured constants, those of Nb₂O₅, SrTa₂O₆, LaLuO₃ and a bismuth borate.", "electronic_dielectric_constant": 3.39, "static_dielectric_constant": 10.8, "mean_born_charges_e": {"Al": 2.98, "Nb": 5.14, "O": -2.01}}, "run_times": ["r²SCAN+rVV10 relaxation, perturbation theory with a field and Allen–Feldman sums in our DFT code (100 atoms): 448 s on 16 vCPUs (AMD EPYC)."]}